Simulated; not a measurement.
{"material": "amorphous SiO₂/largely crystalline HfO₂ with an oxide layer of 75% Po and 25% In", "family": "dipole layers between amorphous silica and largely crystalline hafnia", "design": {"dopant": "Po", "codopant": "In", "share": 25}, "added_cations_1e14_per_cm2": {"In": 1.81, "Po": 5.44}, "method": "Learned potentials made this structure. NEP89 quenched the two films, and PET-MAD relaxed them, and then, with every mass set to 25 u, melted the middle of the stack at 5000 K, held it at 3200 K for 4.5 ps, cooled it to 1400 K in 9 ps and then to 100 K, and relaxed it. r²SCAN at 500 eV (PAW, Γ point, dipole correction) then relaxed it for up to 12 steps, towards 0.12 eV/Å. Atoms tagged 0 stayed where the potentials put them, and those tagged 2 moved as one body. The undoped stacks' and crystalline oxides' values were calculated beforehand in the DFT code, with the same PAW files. A threshold shift is the vacuum step of a blank, which is the same stack with a layer of HfO₂, less this stack's.", "check_against_measurements": "This method missed its check: for six elements, differences between mean shifts were 0.32 V off, where 0.25 was allowed and predicting no change gives 0.44. That supports a large change's direction, and not its size. The other quantities are unchecked. No measured shift was compared for In. No measured shift was compared for Po.", "limits": "There is no silicon channel, gate metal or fixed charge, and the layer was put at the interface by hand. The potentials have no explicit long-range electrostatics. PET-MAD's energies favour large dipoles more than r²SCAN's do, so it probably exaggerates differences between layers. The slab's free faces can set its gap. The melt's height is fixed by an assumed volume for each oxide, which the added thickness mostly repeats.", "note": "This is one small glass. Its step scatters from glass to glass by 0.6 to 1.2 V, depending on the layer, so only the mean of many is a prediction. A state's shares are as the DFT code divides it among the atoms, and another division would give other shares.", "zero_of_the_shifts": "The blank only adds HfO₂ to HfO₂, which should shift nothing, yet its vacuum step lies 0.26 ± 0.05 V from that of the stack with no layer, for an unknown cause. So the zero of these shifts is unsure by about that much, and those from the blank were mostly more negative than the measured ones.", "threshold_shift_of_all_cells_V": {"mean": -0.716, "standard_error": 0.068, "cells": 125, "mean_from_the_stack_with_no_layer": -0.455}, "r2SCAN": {"vacuum_step_hafnia_less_silica_eV": -1.193, "slab_gap_eV": 2.885, "highest_filled_state_shares": {"O": 0.95, "Si": 0.0, "Hf": 0.05, "Po": 0.0, "In": 0.0}, "lowest_empty_state_shares": {"O": 0.48, "Si": 0.01, "Hf": 0.08, "Po": 0.43, "In": 0.0}, "threshold_shift_V": -0.195, "largest_force_left_eV_per_angstrom": 0.086, "dopants": {"In": {"effective_coordination_number": 4.93, "oxygen_bond_angstrom": 2.118, "share_of_its_oxygens_on_Si": 0.67, "share_of_its_oxygens_on_Hf": 0.33}, "Po": {"effective_coordination_number": 3.86, "oxygen_bond_angstrom": 2.119, "share_of_its_oxygens_on_Si": 0.25, "share_of_its_oxygens_on_Hf": 0.71}}, "Si_O_Si_bridges": 43, "oxygens_on_one_Si": 10, "O_O_bonds": 0}, "structure_from_the_learned_potentials": {"cell_angstrom": [10.5, 10.5, 29.0], "elements": "O O O Si O O Si Si O O O O O O Si O O Si Si O O O Si O O Si Si Si Si O O O Si Si O O O O O O O O O Si O Si O O O O O O Si Si Si O Si O Si O Si O O Si O Si Si O O O O O O O Hf O O O Hf O O O Hf O O O O Hf Hf Hf O Hf Hf Hf O Hf Hf O Hf O Hf Hf O O O Hf Hf O O O O O Hf O O O Hf O O O Hf Hf O Hf O Hf Hf O O O O O O O O O Hf O O O O O O O Po O O O O O O Po Po O Po In O Po Po O O O In O O O O", "tags": "00101011101100111000011000001111010101111000110011001100011111110000110021212221121112122211212111211121221221111212221222212111111222112222121211111111111111111111111", "positions_angstrom": [[1.993, 1.491, 8.668], [4.124, 2.274, 7.271], [0.951, 0.141, 11.137], [9.264, 4.665, 5.746], [8.776, 8.996, 9.936], [5.684, 2.677, 5.239], [4.626, 9.893, 9.312], [3.778, 3.418, 11.074], [7.892, 0.841, 10.067], [8.797, 4.752, 7.301], [4.662, 7.989, 12.485], [0.91, 6.088, 9.915], [2.145, 7.383, 7.731], [10.11, 0.345, 8.423], [6.35, 4.821, 10.59], [6.219, 10.006, 11.933], [3.322, 3.564, 9.533], [0.971, 0.713, 7.66], [4.201, 2.12, 5.665], [4.209, 0.537, 5.303], [8.827, 8.846, 5.756], [4.264, 6.587, 18.158], [8.679, 10.334, 9.035], [0.707, 1.694, 6.377], [6.186, 9.282, 5.736], [2.077, 8.446, 6.498], [9.853, 7.606, 6.066], [4.667, 9.713, 6.124], [3.102, 1.424, 13.038], [3.212, 10.288, 13.092], [6.614, 1.826, 12.221], [6.724, 4.72, 8.994], [0.854, 7.152, 8.695], [8.998, 3.61, 11.138], [7.365, 2.613, 7.37], [5.568, 6.195, 10.857], [4.688, 10.034, 7.712], [3.14, 9.774, 9.872], [1.103, 6.069, 12.968], [0.859, 8.562, 9.528], [8.888, 9.715, 12.559], [10.065, 7.369, 7.692], [2.804, 2.816, 5.092], [7.881, 3.848, 8.288], [5.322, 0.769, 9.847], [6.508, 0.816, 10.926], [1.689, 9.894, 7.103], [1.978, 3.761, 7.369], [9.238, 2.388, 12.211], [7.688, 4.54, 11.482], [3.549, 8.567, 5.823], [7.71, 10.076, 7.759], [3.237, 8.659, 12.907], [0.358, 6.07, 11.511], [2.926, 2.761, 8.238], [8.186, 3.61, 5.073], [1.425, 3.113, 5.984], [5.446, 8.606, 9.891], [8.711, 8.48, 11.475], [7.298, 7.747, 11.738], [5.759, 7.761, 11.248], [5.372, 3.623, 10.97], [7.026, 6.207, 14.503], [1.735, 9.388, 10.57], [9.304, 6.249, 5.33], [7.235, 2.443, 5.748], [7.643, 9.903, 6.149], [7.726, 0.898, 5.457], [8.847, 3.311, 9.527], [3.047, 4.424, 12.038], [0.268, 4.088, 5.413], [0.856, 7.983, 5.514], [8.319, 4.81, 23.874], [9.507, 8.267, 20.057], [1.775, 3.057, 23.498], [9.488, 1.256, 20.304], [8.317, 1.31, 23.87], [0.304, 10.058, 22.113], [9.69, 8.307, 22.4], [1.469, 7.427, 19.201], [5.972, 7.787, 16.35], [0.302, 3.059, 22.111], [8.215, 6.465, 19.85], [9.887, 3.146, 18.282], [9.496, 4.844, 20.367], [3.026, 10.065, 21.915], [4.329, 8.199, 20.194], [1.776, 10.058, 23.5], [1.776, 6.556, 23.494], [7.026, 6.558, 23.502], [1.055, 9.143, 16.665], [5.488, 4.92, 18.578], [4.442, 8.31, 22.397], [5.572, 8.274, 18.492], [3.07, 8.31, 23.866], [8.152, 10.109, 19.702], [10.495, 8.048, 18.145], [7.04, 8.308, 19.964], [7.022, 3.057, 23.499], [4.195, 9.691, 17.718], [8.528, 3.044, 19.81], [0.178, 4.74, 17.184], [0.627, 1.309, 23.926], [2.865, 8.126, 14.422], [3.07, 4.807, 23.865], [9.69, 1.308, 22.399], [7.761, 6.628, 16.368], [5.879, 8.312, 23.927], [5.552, 3.057, 22.109], [1.624, 2.034, 13.393], [0.435, 4.03, 15.307], [5.477, 9.987, 14.86], [5.31, 1.18, 18.521], [3.028, 6.56, 21.911], [1.476, 1.335, 17.478], [5.554, 6.56, 22.112], [4.437, 1.307, 22.399], [0.629, 4.811, 23.924], [6.771, 2.692, 14.866], [8.278, 10.058, 21.916], [7.025, 10.058, 23.499], [9.688, 4.808, 22.399], [8.32, 8.308, 23.872], [5.007, 3.142, 15.666], [0.629, 8.305, 23.925], [3.132, 6.672, 19.808], [10.445, 0.484, 16.551], [9.482, 10.012, 18.056], [10.242, 4.569, 11.488], [3.684, 1.614, 19.58], [7.092, 4.584, 19.72], [8.276, 6.558, 21.916], [0.304, 6.557, 22.105], [5.878, 4.808, 23.924], [1.932, 4.147, 18.237], [8.644, 4.731, 16.322], [4.441, 4.808, 22.395], [5.876, 1.307, 23.925], [3.023, 3.054, 21.912], [3.068, 1.31, 23.875], [4.25, 4.931, 20.186], [8.274, 3.062, 21.915], [0.28, 10.245, 14.637], [5.556, 10.059, 22.106], [6.969, 0.362, 13.679], [9.387, 6.319, 18.13], [5.678, 5.056, 16.381], [9.241, 1.755, 15.467], [3.698, 4.532, 14.916], [6.608, 10.071, 18.285], [7.015, 1.578, 19.638], [8.75, 3.529, 14.628], [0.576, 7.999, 14.94], [4.402, 1.472, 16.686], [3.678, 10.28, 15.818], [1.916, 4.273, 13.731], [6.852, 6.544, 18.262], [1.713, 2.383, 19.246], [5.026, 6.449, 14.979], [9.818, 7.318, 11.665], [9.151, 8.003, 16.037], [4.066, 1.882, 14.264], [10.459, 0.748, 12.766], [5.564, 3.086, 17.797], [2.122, 8.348, 11.797], [0.876, 6.593, 16.545], [3.579, 1.88, 11.584]]}, "structure_after_r2SCAN": {"cell_angstrom": [10.5, 10.5, 29.0], "elements": "O O O Si O O Si Si O O O O O O Si O O Si Si O O O Si O O Si Si Si Si O O O Si Si O O O O O O O O O Si O Si O O O O O O Si Si Si O Si O Si O Si O O Si O Si Si O O O O O O O Hf O O O Hf O O O Hf O O O O Hf Hf Hf O Hf Hf Hf O Hf Hf O Hf O Hf Hf O O O Hf Hf O O O O O Hf O O O Hf O O O Hf Hf O Hf O Hf Hf O O O O O O O O O Hf O O O O O O O Po O O O O O O Po Po O Po In O Po Po O O O In O O O O", "tags": "00101011101100111000011000001111010101111000110011001100011111110000110021212221121112122211212111211121221221111212221222212111111222112222121211111111111111111111111", "positions_angstrom": [[1.993, 1.491, 8.668], [4.124, 2.274, 7.271], [0.993, 0.128, 11.112], [9.264, 4.665, 5.746], [8.815, 8.986, 9.916], [5.684, 2.677, 5.239], [4.665, 9.885, 9.296], [3.774, 3.466, 10.988], [7.943, 0.84, 10.047], [8.797, 4.752, 7.301], [4.747, 7.971, 12.42], [0.919, 6.084, 9.912], [2.145, 7.383, 7.731], [10.11, 0.345, 8.423], [6.366, 4.807, 10.608], [6.282, 9.939, 11.873], [3.427, 3.654, 9.436], [0.971, 0.713, 7.66], [4.201, 2.12, 5.665], [4.209, 0.537, 5.303], [8.827, 8.846, 5.756], [4.349, 6.467, 17.698], [8.696, 10.322, 9.013], [0.707, 1.694, 6.377], [6.186, 9.282, 5.736], [2.077, 8.446, 6.498], [9.853, 7.606, 6.066], [4.667, 9.713, 6.124], [3.161, 1.426, 12.833], [3.327, 10.302, 12.91], [6.69, 1.761, 12.196], [6.712, 4.671, 9.015], [0.854, 7.152, 8.695], [9.05, 3.624, 11.072], [7.365, 2.613, 7.37], [5.625, 6.203, 10.834], [4.688, 10.034, 7.712], [3.189, 9.749, 9.879], [1.148, 6.072, 12.975], [0.872, 8.556, 9.529], [8.936, 9.716, 12.544], [10.065, 7.369, 7.692], [2.804, 2.816, 5.092], [7.881, 3.848, 8.288], [5.369, 0.753, 9.834], [6.565, 0.761, 10.9], [1.689, 9.894, 7.103], [1.978, 3.761, 7.369], [9.309, 2.389, 12.115], [7.723, 4.504, 11.463], [3.549, 8.567, 5.823], [7.71, 10.076, 7.759], [3.342, 8.682, 12.807], [0.406, 6.086, 11.504], [2.926, 2.761, 8.238], [8.186, 3.61, 5.073], [1.425, 3.113, 5.984], [5.504, 8.588, 9.824], [8.776, 8.495, 11.458], [7.386, 7.713, 11.683], [5.854, 7.774, 11.187], [5.369, 3.658, 11.082], [6.982, 6.171, 14.121], [1.771, 9.377, 10.548], [9.304, 6.249, 5.33], [7.235, 2.443, 5.748], [7.643, 9.903, 6.149], [7.726, 0.898, 5.457], [8.906, 3.332, 9.481], [2.976, 4.456, 11.92], [0.268, 4.088, 5.413], [0.856, 7.983, 5.514], [8.424, 4.69, 23.419], [9.612, 8.184, 19.657], [1.879, 2.938, 23.043], [9.633, 1.169, 19.843], [8.421, 1.191, 23.414], [0.408, 9.939, 21.657], [9.794, 8.188, 21.944], [1.526, 7.22, 18.83], [6.032, 7.755, 15.986], [0.406, 2.94, 21.656], [8.309, 6.349, 19.426], [9.76, 2.91, 17.674], [9.644, 4.682, 19.861], [3.131, 9.946, 21.46], [4.413, 8.046, 19.756], [1.88, 9.939, 23.045], [1.88, 6.437, 23.038], [7.131, 6.438, 23.046], [1.194, 9.079, 16.457], [5.628, 4.816, 18.178], [4.546, 8.19, 21.941], [5.657, 8.182, 18.101], [3.174, 8.19, 23.411], [8.234, 10.004, 19.295], [10.6, 7.956, 17.8], [7.142, 8.204, 19.541], [7.127, 2.938, 23.043], [4.242, 9.657, 17.449], [8.598, 2.909, 19.351], [0.169, 4.605, 16.959], [0.731, 1.189, 23.471], [3.008, 8.171, 14.33], [3.174, 4.688, 23.409], [9.794, 1.189, 21.944], [7.814, 6.558, 15.939], [5.983, 8.192, 23.471], [5.656, 2.937, 21.653], [1.71, 2.001, 13.308], [0.434, 3.844, 15.103], [5.398, 10.071, 14.771], [5.43, 1.073, 18.147], [3.133, 6.44, 21.455], [1.622, 1.203, 17.327], [5.658, 6.44, 21.657], [4.541, 1.188, 21.943], [0.733, 4.691, 23.469], [6.878, 2.514, 14.729], [8.382, 9.939, 21.46], [7.129, 9.939, 23.043], [9.792, 4.689, 21.944], [8.424, 8.189, 23.417], [5.054, 3.068, 15.387], [0.733, 8.186, 23.47], [3.225, 6.51, 19.364], [10.56, 0.48, 16.315], [9.526, 9.918, 17.653], [10.253, 4.603, 11.517], [3.914, 1.484, 19.375], [7.2, 4.508, 19.351], [8.381, 6.439, 21.461], [0.408, 6.438, 21.649], [5.982, 4.688, 23.468], [1.893, 4.006, 18.107], [8.681, 4.711, 15.962], [4.545, 4.688, 21.939], [5.98, 1.188, 23.47], [3.127, 2.934, 21.456], [3.173, 1.19, 23.419], [4.345, 4.784, 19.735], [8.378, 2.942, 21.459], [0.542, 10.206, 14.478], [5.66, 9.94, 21.65], [6.975, 0.308, 13.653], [9.48, 6.248, 17.743], [5.817, 4.963, 16.029], [9.344, 1.543, 14.943], [3.688, 4.483, 14.813], [6.703, 9.975, 17.853], [7.113, 1.419, 19.299], [8.785, 3.404, 14.342], [0.684, 7.904, 14.671], [4.25, 1.528, 16.462], [3.558, 10.276, 15.667], [1.941, 4.201, 13.653], [6.947, 6.452, 17.856], [1.955, 2.223, 19.098], [5.033, 6.389, 14.746], [9.907, 7.36, 11.706], [9.233, 7.907, 15.614], [4.227, 1.951, 13.919], [10.497, 0.748, 12.738], [5.786, 2.959, 17.459], [2.165, 8.32, 11.774], [0.958, 6.463, 16.161], [3.5, 1.906, 11.355]]}, "run_times": ["melt and quench of 2 cells with the learned potential PET-MAD, 64 runs (167 atoms): 2,156 to 4,934 s each on 4 vCPUs (AMD EPYC, Intel Xeon).", "r²SCAN relaxation, 125 runs (167 atoms): 555 to 2,486 s each on 16 vCPUs (AMD EPYC, Intel Xeon).", "HSE06 single point, 4 runs (167 atoms): 668 to 1,699 s each on 16 vCPUs (AMD EPYC, Intel Xeon)."]}